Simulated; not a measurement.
{"formula": "BaZn2Sn2", "space_group": "I4/mmm", "property": "Bader charges", "method": {"name": "r²SCAN, with Bader's analysis of the density", "program": "our DFT code", "known_error": "In our tests on over 100 crystals, our DFT code's and VASP's mean charges of an element differed by 0.01 e in the median, and by about 0.3 e at most, in perchlorates, where our DFT code's match a calculation with all the electrons."}, "notes": ["A Bader charge is not an oxidation state: in a salt it's usually smaller, and in an alloy it also counts how the atoms share the space.", "Our own script averages the atoms' charges, and gives any maximum of the density on a bond between two like atoms of a non-metal or metalloid to those atoms.", "Electrons between the atoms, as in an electride, count as an atom's unless the density has a maximum there.", "The values leave out spin–orbit coupling."], "caution": "The crystal's structure or ground state is in some doubt; see the notes after the results.", "structure": {"cell": {"a": 4.694, "c": 11.552}, "sites": [["Ba", "2a", 0, 0, 0], ["Zn", "4e", 0, 0, 0.3924], ["Sn", "4d", 0, 0.5, 0.25]], "relaxed_in": "r²SCAN", "starting_structure": "a calculated one from the Alexandria database"}, "values": {"mean_charges_e": {"Ba": 1.24, "Zn": -0.2, "Sn": -0.42}, "mean_basin_volumes_Å3": {"Ba": 27.5, "Zn": 20.3, "Sn": 29.6}}, "ground_state": {"method": "r²SCAN", "program": "our DFT code", "energy_above_hull_meV_per_atom": 30, "magnetic_order": "none"}, "notes_on_the_results": {"notes": ["The remaining notes are on the crystal's structure and ground state.", "The crystal lies 30 meV per atom above another structure of this formula, a measured one (COD 7222661) in space group P4/nmm."]}, "run_times": {"this_property": ["Our DFT code, r²SCAN single point with Bader charges (5 atoms, 864 k-points): 16 s on 4 vCPUs (Intel Xeon)."]}}